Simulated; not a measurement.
{"formula": "Hg4Te3Se", "space_group": "Pmn2_1", "property": "surface energy and work function", "of": {"face": "(1 1 0)", "termination": "HgSe, with HgTe at 0.53 Å beneath it as cut"}, "method": {"name": "r²SCAN+rVV10 on a slab", "program": "dft", "known_error": "In our r²SCAN tests, work functions were 0.2 eV too low on average and up to 0.7 (37 faces of 16 crystals), and five elements' mean surface energies within 21% of measurement; compounds' are untested."}, "notes": ["The surface stress is rough: in our test on one face of a metal, it went from 0.8 to 1.9 N/m with the mesh and the thickness.", "The cut breaks 4.5 Hg–Te (2.81 Å) and 2.2 Hg–Se (2.68 Å) bonds per nm², for the two new faces together.", "The slab is bare and stoichiometric. A learned potential (PET-OMat) chose its cut and starting positions, from which r²SCAN+rVV10 relaxed it. A reconstruction may have been missed, and no other thickness was tried.", "The values leave out spin–orbit coupling."], "caution": "Some of these results are doubtful; see the notes after them.", "values": {"surface_energy_J_per_m2": 0.23, "work_function_eV": null, "tensile_surface_stress_averaged_over_directions_N_per_m": 0.2, "outer_atoms_move_out_from_slab_middle_A": {"Se": 0.06, "Hg": -0.66}}, "structure": {"cell": {"a": 9.084, "b": 7.853, "c": 7.461}, "sites": [["Hg", "2a", 0, 0.1489, 0], ["Hg", "2a", 0, 0.8268, 0.4817], ["Hg", "4b", 0.2422, 0.6688, 0.006], ["Te", "2a", 0, 0.1616, 0.6225], ["Te", "4b", 0.2481, 0.3293, 0.1262], ["Se", "2a", 0, 0.8292, 0.1235]], "relaxed_in": "r²SCAN+rVV10", "starting_structure": "a calculated one from the Alexandria database", "slab": {"atoms": 32, "thickness_A": 11.9, "surface_cell": {"a": 7.46, "b": 12.01, "gamma": 90.0}}}, "ground_state": {"method": "r²SCAN+rVV10", "program": "dft", "energy_above_hull_meV_per_atom": 16, "magnetic_order": "none"}, "notes_on_the_results": {"notes": ["The crystal has next to no gap, but the slab has one of 0.82 eV, and its Fermi level is taken at the middle of that. So its levels are unreliable, and aren't given as values.", "The atoms of so soft a crystal can stay where the learned potential left them, with forces under the limit, so the outer atoms' moves are unsure.", "Another cut of this face gives 0.22 J/m².", "The remaining notes are on the crystal's structure and ground state.", "The ground state's bands, in r²SCAN+rVV10, touch or overlap only slightly, and that functional can close a real gap."]}, "run_times": {"this_property": ["The learned potential PET-OMat, first guess at the structure, which DFT may not use (16 atoms): 8 s on 4 vCPUs (AMD EPYC).", "The learned potential PET-OMat, screening and relaxations of candidate slabs, 3 runs (at most 112 atoms): from 82 s (1 face) to 8.9 min (13 faces) on 16 vCPUs (AMD EPYC), summing to 12 min.", "r²SCAN+rVV10 relaxation in a fixed cell, 5 runs (32 atoms, cell with vacuum, 6 steps): from 54 s (15 k-points) to 2.6 min (25 k-points) on 16 vCPUs (AMD EPYC), summing to 7.4 min.", "r²SCAN+rVV10 single point, 8 runs: from 48 s (16 atoms, 432 k-points) to 1.9 min (32 atoms, 40 k-points, cell with vacuum) on 16 vCPUs (AMD EPYC), summing to 10 min.", "r²SCAN+rVV10 single point with band energies, 5 runs (32 atoms, cell with vacuum): from 90 s (48 k-points, bands at 14 k-points) to 2.0 min (56 k-points, bands at 20 k-points) on 16 vCPUs (AMD EPYC), summing to 8.3 min.", "Together these used 10 vCPU-hours.", "These runs were for 5 cuts of its faces together."]}}